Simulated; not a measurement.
{"formula": "RbHg2MnCl8", "space_group": "P-1", "property": "effective masses", "method": {"name": "r²SCAN+U+rVV10 without spin–orbit coupling or phonons, as the bare bands' conductivity masses, averaged over each edge's carriers at 300 K", "program": "The DFT code and BoltzTraP2 26.3.1"}, "notes": ["A carrier's mass is the harmonic mean over directions.", "The distance to the next band is the least at one k-point, among the states within 0.1 eV of the edge.", "The moments are held in their order, which a real crystal may have lost at 300 K. Another order, even of nearly the same energy, can halve or double a heavy mass.", "Values are capped at 50 mₑ. A heavier mass is only rough, and the interpolation's noise can make it far too light.", "These masses can depend strongly on the U, and with the same U two codes differed by a quarter in one of our tests. Real carriers in such a crystal may hop as small polarons, which are left out.", "The remaining notes are on the crystal's structure and ground state.", "In our tests on five chlorides and bromides, the gap in r²SCAN with a U was up to 1.5 eV too narrow.", "r²SCAN+U+rVV10 can choose the wrong magnetic order, or give one to a crystal that really has none."], "caution": "Some of these results are doubtful; see the notes after them.", "values": {"electron_mass_mₑ": 6.8, "electron_masses_by_direction_mₑ": {"at 17° from a": 3.1, "at 16° from [01−1]": 9.6, "at 17° from [011]": "over 50"}, "electron_density_of_states_mass_mₑ": 5.5, "effective_density_of_conduction_states_at_300_K_per_cm3": 3.3e+20, "distance_to_the_next_conduction_band_of_its_spin_eV": 1.68, "hole_mass_mₑ": 6.5, "hole_masses_by_direction_mₑ": {"at 15° from [110]": 3.5, "at 19° from the normal to the ab plane": 7.4, "at 18° from [1−10]": 24}, "hole_density_of_states_mass_mₑ": 6.6, "effective_density_of_valence_states_at_300_K_per_cm3": 4.2e+20, "distance_to_the_next_valence_band_of_its_spin_eV": 0.14}, "structure": {"cell": {"a": 6.342, "b": 6.227, "c": 8.505, "alpha": 71.75, "beta": 80.28, "gamma": 79.7}, "sites": [["Rb", "1a", 0, 0, 0], ["Hg", "2i", 0.4715, 0.5209, 0.7698], ["Mn", "1g", 0, 0.5, 0.5], ["Cl", "2i", 0.0723, 0.5668, 0.7748], ["Cl", "2i", 0.2518, 0.7469, 0.3468], ["Cl", "2i", 0.2637, 0.198, 0.5342], ["Cl", "2i", 0.5165, 0.7999, 0.9124]], "relaxed_in": "r²SCAN+U+rVV10 (U = 1.7 eV on Mn)", "starting_structure": "a calculated one from the Alexandria database"}, "ground_state": {"method": "r²SCAN+U+rVV10", "program": "dft", "energy_above_hull_meV_per_atom": 45, "magnetic_order": "antiferromagnetic", "kind_of_order_is_decided_in_this_method": false}, "notes_on_the_results": {"notes": ["Electrons: 3.07 mₑ at 17° from a, 9.57 at 16° from [01−1] and 93 at 17° from [011], with a harmonic mean of 6.81. Their density-of-states mass, with all bands and valleys, is 5.53 mₑ. At the edge's own wavevector, the next band of its spin lies 1.86 eV higher. Among the states within 0.1 eV of the edge, that vertical distance falls to about 1.68 eV.", "The gap of these bands, 1.14 eV, is well under HSE06's, 2.19, but HSE06 can overstate the gaps of such compounds, so either may be the nearer.", "The magnetic cell is twice as large as the crystal's primitive cell. That folds the bands, so the next band can be the same one, brought from another wavevector.", "The remaining notes are on the crystal's structure and ground state.", "The crystal's relaxation moved far from the starting structure.", "The magnetic order is undecided, since the lowest states are too close to rank with confidence.", "The gap depends on the order: in r²SCAN+U+rVV10 and on the same k-points, another state, with a net moment of 4.0 μB per formula unit, has a gap that is 0.27 eV narrower."], "on_the_method": {"known_error": "We have no test on magnets or on bands as narrow as its electrons' and holes', whose masses depend strongly on the functional and the U, and whose real carriers often hop as small polarons."}}, "run_times": {"this_property": ["r²SCAN+U+rVV10 single point with band energies, 5 runs (24 atoms, 72 k-points, spin-polarised): from 38 s (bands at 1 k-point) to 4.2 min (bands at 320 k-points) on 16 vCPUs, summing to 10 min.", "BoltzTraP2, band interpolation and Boltzmann transport (24 atoms, 14 bands, 312 irreducible k-points): 5 s on 4 vCPUs (AMD EPYC).", "Together these used 2.8 vCPU-hours."]}}